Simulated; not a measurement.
{"material": "amorphous SiO₂/largely crystalline HfO₂ with an oxide layer of 75% Tl and 25% Ti", "family": "dipole layers between amorphous silica and largely crystalline hafnia", "design": {"dopant": "Tl", "codopant": "Ti", "share": 25}, "added_cations_1e14_per_cm2": {"Ti": 1.81, "Tl": 5.44}, "method": "Learned potentials made this structure. NEP89 quenched the two films, and PET-MAD relaxed them, and then, with every mass set to 25 u, melted the middle of the stack at 5000 K, held it at 3200 K for 4.5 ps, cooled it to 1400 K in 9 ps and then to 100 K, and relaxed it. r²SCAN at 500 eV (PAW, Γ point, dipole correction) then relaxed it for up to 12 steps, towards 0.12 eV/Å. Atoms tagged 0 stayed where the potentials put them, and those tagged 2 moved as one body. The undoped stacks' and crystalline oxides' values were calculated beforehand in the DFT code, with the same PAW files. A threshold shift is the vacuum step of a blank, which is the same stack with a layer of HfO₂, less this stack's.", "check_against_measurements": "This method missed its check: for six elements, differences between mean shifts were 0.32 V off, where 0.25 was allowed and predicting no change gives 0.44. That supports a large change's direction, and not its size. The other quantities are unchecked. Measured with Ti alone, in other stacks: about +0.25 V for 1 nm of its oxide (Maeng et al., Applied Physics Letters 96, 082905, 2010). No measured shift was compared for Tl.", "limits": "There is no silicon channel, gate metal or fixed charge, and the layer was put at the interface by hand. The potentials have no explicit long-range electrostatics. PET-MAD's energies favour large dipoles more than r²SCAN's do, so it probably exaggerates differences between layers. The slab's free faces can set its gap. The melt's height is fixed by an assumed volume for each oxide, which the added thickness mostly repeats.", "note": "This is one small glass. Its step scatters from glass to glass by 0.6 to 1.2 V, depending on the layer, so only the mean of many is a prediction. A state's shares are as the DFT code divides it among the atoms, and another division would give other shares.", "zero_of_the_shifts": "The blank only adds HfO₂ to HfO₂, which should shift nothing, yet its vacuum step lies 0.26 ± 0.05 V from that of the stack with no layer, for an unknown cause. So the zero of these shifts is unsure by about that much, and those from the blank were mostly more negative than the measured ones.", "threshold_shift_of_all_cells_V": {"mean": -0.962, "standard_error": 0.072, "cells": 125, "mean_from_the_stack_with_no_layer": -0.69}, "r2SCAN": {"vacuum_step_hafnia_less_silica_eV": -1.472, "slab_gap_eV": 2.463, "highest_filled_state_shares": {"O": 0.61, "Si": 0.03, "Hf": 0.01, "Ti": 0.0, "Tl": 0.35}, "lowest_empty_state_shares": {"O": 0.2, "Si": 0.0, "Hf": 0.04, "Ti": 0.76, "Tl": 0.0}, "threshold_shift_V": -0.153, "largest_force_left_eV_per_angstrom": 0.111, "dopants": {"Ti": {"effective_coordination_number": 4.27, "oxygen_bond_angstrom": 1.846, "share_of_its_oxygens_on_Si": 0.33, "share_of_its_oxygens_on_Hf": 0.67}, "Tl": {"effective_coordination_number": 3.57, "oxygen_bond_angstrom": 2.647, "share_of_its_oxygens_on_Si": 0.52, "share_of_its_oxygens_on_Hf": 0.65}}, "Si_O_Si_bridges": 43, "oxygens_on_one_Si": 10, "O_O_bonds": 0}, "structure_from_the_learned_potentials": {"cell_angstrom": [10.5, 10.5, 29.0], "elements": "O Si O O O O O O O O O O O Si Si Si O O Si Si O O O O Si Si O Si Si O Si O Si O O O O Si O Si Si O O O Si O O O O O Si O O O O O O O Si O Si O Si O O Si Si Si Si O O O O Hf O O O Hf O O O Hf O O Hf O O Hf Hf O O Hf O O O O Hf O O O O Hf Hf O Hf O Hf Hf O Hf O O O Hf O O Hf O O Hf O O O Hf Hf O Hf O O O O Hf Hf O O Hf O O O O O Hf O O Ti Tl Tl O Ti Tl O O O O Tl O O Tl Tl", "tags": "100110001110111100110010000011100110110001111101011010011110000111001100121121222111221122211111122121222221211212221121221121112212211221112221111111111111111", "positions_angstrom": [[8.846, 0.414, 11.416], [8.002, 7.991, 5.959], [7.133, 3.147, 7.33], [7.926, 6.659, 9.487], [3.405, 5.106, 10.632], [8.863, 3.274, 5.422], [6.727, 7.056, 5.572], [1.797, 2.548, 8.409], [9.569, 5.332, 14.521], [4.337, 4.938, 13.0], [2.572, 8.622, 12.542], [3.029, 1.208, 6.495], [0.464, 9.277, 11.404], [10.328, 1.385, 14.214], [9.781, 3.38, 11.787], [3.066, 5.108, 14.053], [7.755, 9.486, 5.297], [6.931, 1.698, 5.073], [4.775, 4.84, 11.434], [1.885, 8.624, 11.08], [6.109, 5.636, 7.705], [7.339, 0.576, 7.433], [10.492, 2.99, 10.383], [2.779, 5.827, 8.31], [5.842, 5.8, 6.118], [6.678, 1.872, 8.2], [9.803, 2.257, 7.878], [6.895, 0.259, 5.874], [4.2, 9.223, 9.565], [1.64, 5.365, 13.37], [0.048, 5.774, 13.329], [10.271, 7.116, 8.09], [10.006, 3.238, 6.559], [10.307, 2.516, 13.043], [5.544, 3.386, 11.316], [5.298, 10.439, 5.877], [4.206, 7.583, 9.589], [7.037, 3.119, 10.666], [10.113, 4.796, 7.005], [2.876, 5.554, 6.711], [8.895, 7.682, 8.748], [6.993, 1.786, 9.773], [8.153, 3.156, 11.807], [2.684, 9.62, 10.091], [9.872, 10.134, 10.53], [1.071, 1.847, 15.169], [8.03, 8.326, 7.543], [7.385, 4.222, 9.559], [1.516, 6.285, 6.126], [0.275, 10.437, 13.712], [1.654, 3.159, 15.922], [4.183, 9.732, 8.042], [8.929, 1.264, 15.051], [0.881, 2.665, 5.91], [4.234, 6.1, 5.987], [9.16, 8.901, 9.737], [0.035, 7.392, 13.331], [5.22, 9.968, 10.522], [3.058, 6.428, 9.74], [3.01, 3.944, 6.517], [10.464, 6.344, 6.666], [6.355, 4.455, 5.302], [4.367, 0.51, 7.08], [10.034, 4.967, 12.0], [0.298, 0.536, 9.52], [6.713, 5.644, 9.252], [2.219, 2.569, 6.829], [7.271, 3.165, 5.717], [0.363, 2.083, 9.09], [1.782, 7.148, 10.421], [9.401, 7.14, 5.66], [5.075, 1.674, 7.983], [9.438, 4.545, 18.309], [9.299, 10.092, 23.499], [9.072, 7.083, 18.216], [2.788, 5.815, 17.873], [5.798, 8.628, 22.106], [0.592, 3.254, 18.513], [2.298, 0.851, 21.919], [2.299, 3.377, 22.108], [7.549, 0.885, 23.875], [8.671, 0.28, 16.829], [0.524, 7.007, 16.719], [7.472, 6.613, 16.395], [7.548, 7.51, 22.396], [4.047, 6.136, 23.867], [3.496, 6.263, 15.068], [4.061, 8.948, 18.921], [2.299, 10.094, 23.501], [4.05, 8.944, 23.927], [9.297, 0.846, 21.916], [7.113, 7.718, 18.189], [5.814, 6.191, 18.536], [7.538, 9.217, 16.818], [5.791, 3.102, 19.107], [7.808, 3.947, 16.548], [5.752, 5.02, 20.081], [4.049, 0.886, 23.871], [2.299, 8.626, 22.108], [7.731, 1.73, 20.229], [5.799, 6.102, 21.914], [7.756, 3.201, 18.369], [4.048, 2.261, 22.4], [9.298, 3.372, 22.111], [5.799, 4.845, 23.496], [7.546, 3.696, 23.926], [4.047, 7.512, 22.398], [9.194, 5.608, 16.458], [7.548, 8.944, 23.922], [2.584, 7.305, 16.548], [2.206, 2.642, 17.38], [0.55, 3.693, 23.926], [0.453, 1.968, 20.192], [5.8, 10.095, 23.499], [9.3, 8.623, 22.108], [0.546, 6.134, 23.876], [9.314, 5.909, 19.888], [7.738, 4.484, 20.059], [9.302, 6.095, 21.915], [0.146, 8.454, 18.174], [2.293, 6.1, 21.917], [4.049, 3.695, 23.925], [6.976, 1.284, 17.694], [2.435, 5.92, 19.815], [0.548, 7.506, 22.401], [5.801, 5.837, 10.628], [5.936, 0.908, 19.364], [2.133, 8.645, 18.225], [0.549, 8.943, 23.927], [7.548, 6.137, 23.867], [4.032, 0.448, 19.12], [2.298, 4.844, 23.499], [7.547, 2.258, 22.401], [3.827, 4.597, 20.229], [7.682, 7.204, 20.253], [0.549, 2.258, 22.4], [5.798, 3.378, 22.105], [0.823, 4.678, 19.871], [3.846, 7.482, 20.269], [9.356, 9.853, 19.206], [5.801, 0.852, 21.919], [9.299, 4.843, 23.499], [0.546, 0.883, 23.871], [9.448, 1.913, 18.181], [9.426, 0.939, 19.969], [6.993, 2.989, 14.523], [7.176, 9.296, 11.916], [0.495, 7.279, 20.122], [1.108, 8.835, 13.701], [6.013, 7.889, 14.946], [10.395, 9.875, 16.833], [6.1, 9.362, 19.15], [2.067, 8.787, 15.184], [4.408, 8.261, 17.092], [3.715, 1.105, 11.543], [0.47, 4.1, 16.461], [2.837, 3.73, 14.937], [3.284, 0.358, 16.162], [4.786, 4.414, 16.901]]}, "structure_after_r2SCAN": {"cell_angstrom": [10.5, 10.5, 29.0], "elements": "O Si O O O O O O O O O O O Si Si Si O O Si Si O O O O Si Si O Si Si O Si O Si O O O O Si O Si Si O O O Si O O O O O Si O O O O O O O Si O Si O Si O O Si Si Si Si O O O O Hf O O O Hf O O O Hf O O Hf O O Hf Hf O O Hf O O O O Hf O O O O Hf Hf O Hf O Hf Hf O Hf O O O Hf O O Hf O O Hf O O O Hf Hf O Hf O O O O Hf Hf O O Hf O O O O O Hf O O Ti Tl Tl O Ti Tl O O O O Tl O O Tl Tl", "tags": "100110001110111100110010000011100110110001111101011010011110000111001100121121222111221122211111122121222221211212221121221121112212211221112221111111111111111", "positions_angstrom": [[8.831, 0.246, 11.538], [8.002, 7.991, 5.959], [7.133, 3.147, 7.33], [7.942, 6.66, 9.484], [3.508, 5.096, 10.654], [8.863, 3.274, 5.422], [6.727, 7.056, 5.572], [1.797, 2.548, 8.409], [10.03, 5.243, 14.829], [4.606, 4.997, 13.016], [2.744, 8.632, 12.588], [3.029, 1.208, 6.495], [0.543, 9.262, 11.429], [10.77, 1.384, 14.333], [9.974, 3.345, 11.871], [3.502, 5.087, 14.221], [7.755, 9.486, 5.297], [6.931, 1.698, 5.073], [4.9, 4.823, 11.432], [1.976, 8.643, 11.148], [6.109, 5.636, 7.705], [7.339, 0.576, 7.433], [10.613, 3.024, 10.416], [2.779, 5.827, 8.31], [5.842, 5.8, 6.118], [6.678, 1.872, 8.2], [9.803, 2.257, 7.878], [6.895, 0.259, 5.874], [4.278, 9.192, 9.551], [2.011, 5.248, 13.637], [0.436, 5.685, 13.574], [10.271, 7.116, 8.09], [10.006, 3.238, 6.559], [10.488, 2.379, 13.075], [5.689, 3.382, 11.328], [5.298, 10.439, 5.877], [4.253, 7.554, 9.533], [7.179, 3.123, 10.669], [10.113, 4.796, 7.005], [2.876, 5.554, 6.711], [8.895, 7.682, 8.748], [7.075, 1.798, 9.759], [8.34, 3.185, 11.782], [2.837, 9.646, 10.213], [9.902, 10.094, 10.6], [1.531, 1.999, 15.168], [8.03, 8.326, 7.543], [7.471, 4.23, 9.544], [1.516, 6.285, 6.126], [0.73, 10.408, 13.906], [2.228, 3.149, 16.064], [4.183, 9.732, 8.042], [9.477, 1.286, 15.325], [0.881, 2.665, 5.91], [4.234, 6.1, 5.987], [9.212, 8.872, 9.753], [0.451, 7.312, 13.59], [5.429, 9.817, 10.445], [3.114, 6.406, 9.749], [3.01, 3.944, 6.517], [10.464, 6.344, 6.666], [6.355, 4.455, 5.302], [4.367, 0.51, 7.08], [10.324, 4.885, 12.275], [0.256, 0.56, 9.582], [6.753, 5.626, 9.231], [2.219, 2.569, 6.829], [7.271, 3.165, 5.717], [0.373, 2.089, 9.104], [1.888, 7.158, 10.495], [9.401, 7.14, 5.66], [5.075, 1.674, 7.983], [10.233, 4.544, 18.646], [10.136, 10.153, 23.82], [9.879, 7.076, 18.553], [3.533, 5.908, 18.145], [6.635, 8.69, 22.426], [1.371, 3.284, 18.777], [3.135, 0.913, 22.24], [3.136, 3.438, 22.428], [8.386, 0.947, 24.195], [9.434, 0.367, 17.132], [1.245, 7.082, 16.962], [8.229, 6.695, 16.75], [8.384, 7.571, 22.716], [4.884, 6.198, 24.187], [3.977, 6.24, 15.22], [4.809, 9.0, 19.149], [3.136, 10.155, 23.821], [4.887, 9.005, 24.247], [10.134, 0.907, 22.237], [7.92, 7.753, 18.59], [6.594, 6.253, 18.897], [8.372, 9.257, 17.2], [6.572, 3.132, 19.473], [8.514, 4.017, 16.943], [6.548, 5.048, 20.422], [4.886, 0.947, 24.191], [3.136, 8.688, 22.429], [8.556, 1.771, 20.564], [6.636, 6.164, 22.234], [8.524, 3.225, 18.732], [4.885, 2.322, 22.72], [10.135, 3.433, 22.431], [6.636, 4.907, 23.816], [8.382, 3.757, 24.246], [4.884, 7.574, 22.718], [9.916, 5.63, 16.802], [8.384, 9.005, 24.243], [3.309, 7.348, 16.751], [2.796, 2.531, 17.481], [1.387, 3.754, 24.246], [1.262, 2.043, 20.49], [6.636, 10.156, 23.82], [10.137, 8.684, 22.428], [1.383, 6.195, 24.196], [10.165, 5.926, 20.216], [8.547, 4.538, 20.4], [10.139, 6.157, 22.235], [0.906, 8.511, 18.437], [3.13, 6.162, 22.237], [4.886, 3.757, 24.246], [7.77, 1.305, 18.081], [3.232, 6.011, 20.114], [1.385, 7.568, 22.721], [5.876, 5.838, 10.609], [6.719, 0.92, 19.738], [2.875, 8.723, 18.475], [1.386, 9.004, 24.248], [8.385, 6.198, 24.187], [4.829, 0.482, 19.438], [3.135, 4.906, 23.819], [8.384, 2.32, 22.721], [4.62, 4.683, 20.532], [8.526, 7.276, 20.588], [1.386, 2.319, 22.72], [6.635, 3.439, 22.426], [1.649, 4.723, 20.14], [4.622, 7.59, 20.559], [10.179, 9.884, 19.55], [6.638, 0.913, 22.239], [10.136, 4.905, 23.82], [1.383, 0.945, 24.192], [10.244, 1.94, 18.48], [10.251, 0.983, 20.291], [7.775, 3.334, 14.759], [7.327, 8.855, 11.804], [1.329, 7.318, 20.425], [1.535, 8.772, 13.977], [6.998, 8.149, 15.328], [11.172, 9.973, 17.124], [6.855, 9.381, 19.453], [2.68, 8.769, 15.326], [5.103, 8.326, 17.285], [4.302, 0.645, 12.064], [1.177, 4.178, 16.716], [3.45, 3.707, 15.121], [3.832, 0.348, 16.336], [5.468, 4.499, 17.207]]}, "run_times": ["melt and quench of 2 cells with the learned potential PET-MAD, 64 runs (159 atoms): 1,997 to 5,311 s each on 4 vCPUs (AMD EPYC, Intel Xeon).", "r²SCAN relaxation, 125 runs (159 atoms): 112 to 1,273 s each on 16 vCPUs (AMD EPYC, Intel Xeon).", "HSE06 single point, 4 runs (159 atoms): 459 to 720 s each on 16 vCPUs (AMD EPYC)."]}